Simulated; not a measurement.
{"formula": "Ba4CuNb3O12", "space_group": "Im-3m", "property": "spin–orbit splittings at the band edges", "method": {"name": "r²SCAN with spin–orbit coupling", "program": "dft", "known_error": "In our tests on 11 semiconductors with no atom heavier than tellurium, r²SCAN's split-off energies were typically 5% under the measured ones (in Carrier and Wei, arXiv:cond-mat/0403409), while its gaps are usually too narrow, and its spin splittings have had only one test against measurement (Sakano et al., arXiv:1205.3005)."}, "notes": ["The bands, and so the gap, were made self-consistent with spin–orbit coupling, with no atom moved.", "The crystal has an inversion, which with time reversal keeps every level twofold, so no band's spins are split.", "The remaining notes are on the crystal's structure and ground state.", "r²SCAN binds monovalent Cu in oxides too weakly against divalent Cu and the metal, by about 0.1 eV for each Cu atom in our test against measurement. So it makes Cu₂O unstable against CuO and Cu, though the real one is stable.", "r²SCAN puts Cu's and Ag's filled d levels too high, so such a compound's gap is typically 0.8 to 1.5 eV too narrow, and can close."], "structure": {"cell": {"a": 8.24}, "sites": [["Ba", "8c", 0.25, 0.25, 0.25], ["Cu", "2a", 0, 0, 0], ["Nb", "6b", 0, 0.5, 0.5], ["O", "12d", 0.25, 0, 0.5], ["O", "12e", 0.2681, 0, 0]], "relaxed_in": "r²SCAN", "starting_structure": "a calculated one from the Alexandria database"}, "values": {"r²SCAN_gap_without_the_coupling_eV": 0.2, "r²SCAN_gap_with_the_coupling_eV": 0.17, "valence_top_at": "N", "conduction_bottom_at": "Γ", "valence_spin_splitting_meV": 0, "valence_spin_splitting_coefficient_α_eV_Å": 0, "conduction_split_off_energy_eV": 0.098, "conduction_spin_splitting_meV": 0, "conduction_spin_splitting_coefficient_α_eV_Å": 0}, "ground_state": {"method": "r²SCAN", "program": "dft", "energy_above_hull_meV_per_atom": 67, "magnetic_order": "none"}, "notes_on_the_results": {"notes": ["Without the coupling, the conduction edge at Γ is a threefold level. With it, the edge there is fourfold, counting spins, and a twofold level lies 98 meV higher, which is the split-off energy.", "Without the coupling, the valence edge isn't a threefold level that lies clear of the other bands, so it gets no split-off energy."]}, "run_times": {"this_property": ["r²SCAN+SOC single point with band energies (20 atoms, 4×4×4 k-mesh, with a search for the band edges over many further k-points): 17 s on 16 vCPUs (AMD EPYC)."]}}